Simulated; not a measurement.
{"material": "amorphous Ge₂₅Sn₁₂Te₆₃", "nominal_atomic_percent": {"Ge": 25.0, "Sn": 12.0, "Te": 63.0}, "how_its_cells_were_made": "A learned potential (a NEP) cooled 6 melts of about 100 atoms (starting temperature 1200 K) at 0.7 to 2.1 K/ps, under 0.3 GPa, and another, PET-MAD, annealed them. VASP, in r²SCAN+rVV10 without spin, then relaxed each glass's atoms and volume at 0 K. The melts were cooled under a load, which was chosen to bring six trial glasses near their measured densities. So fast a quench leaves more disorder than a real glass has, and the composition may really crystallise or unmix.", "cell": "Number 5 of 6. One cell's values scatter about the glass's.", "atoms_in_the_cell": {"Ge": 25, "Sn": 12, "Te": 63}, "structure": {"method": "A learned potential's quench, last relaxed in r²SCAN+rVV10 by our DFT code.", "cubic_cell_side_angstrom": 14.926, "positions_angstrom": {"Ge": [[14.55, 3.82, 5.63], [7.07, 3.89, 10.94], [5.5, 2.0, 11.14], [7.73, 8.01, 4.27], [10.94, 8.39, 6.47], [1.19, 13.81, 1.5], [3.08, 13.4, 11.14], [0.36, 9.64, 1.55], [14.76, 7.53, 11.0], [7.9, 2.36, 1.16], [11.96, 14.56, 9.87], [6.14, 4.38, 3.54], [13.84, 1.63, 2.57], [7.82, 0.58, 4.49], [9.78, 5.41, 12.9], [2.02, 7.47, 13.97], [6.07, 11.38, 2.63], [9.01, 4.95, 6.26], [10.73, 14.59, 6.71], [11.76, 2.0, 14.58], [3.69, 5.51, 10.99], [13.45, 6.35, 14.68], [4.69, 13.66, 9.22], [14.7, 12.65, 3.19], [4.66, 7.59, 2.49]], "Sn": [[9.4, 12.3, 11.26], [9.23, 11.57, 4.94], [1.93, 0.55, 5.38], [14.77, 12.78, 9.31], [12.28, 6.53, 8.1], [10.59, 9.77, 14.44], [14.35, 14.61, 13.21], [2.77, 6.55, 5.93], [4.75, 1.22, 2.43], [0.08, 3.88, 11.52], [2.54, 10.43, 8.24], [11.77, 8.86, 2.7]], "Te": [[5.08, 9.42, 4.31], [8.49, 7.75, 11.65], [9.33, 0.48, 10.26], [0.5, 2.43, 7.71], [6.54, 12.79, 4.95], [9.36, 3.66, 9.68], [3.34, 13.73, 3.01], [1.22, 5.01, 14.23], [12.94, 11.43, 1.65], [3.04, 13.03, 7.27], [3.19, 9.07, 0.82], [14.72, 8.84, 13.36], [10.69, 9.52, 11.44], [3.24, 5.56, 3.23], [14.78, 6.37, 5.91], [13.5, 9.09, 9.17], [10.53, 6.79, 0.19], [7.07, 11.66, 13.1], [1.06, 2.92, 3.62], [12.69, 3.81, 1.29], [3.5, 3.24, 12.32], [5.75, 10.15, 10.27], [8.83, 3.21, 3.44], [10.51, 14.19, 4.17], [4.64, 8.65, 8.19], [1.57, 5.97, 9.47], [5.7, 5.44, 9.35], [4.05, 7.63, 12.41], [1.41, 10.73, 3.88], [12.01, 14.45, 0.45], [12.26, 1.67, 7.63], [6.88, 12.25, 8.86], [9.62, 13.14, 14.13], [7.71, 9.15, 14.1], [14.24, 7.22, 2.28], [7.3, 14.78, 1.91], [10.35, 6.64, 4.51], [0.19, 9.82, 6.83], [14.27, 14.15, 5.22], [12.6, 2.01, 12.1], [5.26, 2.06, 5.03], [4.95, 1.26, 8.71], [8.34, 0.31, 7.57], [1.21, 12.29, 14.32], [9.33, 2.58, 13.89], [6.54, 5.91, 5.8], [1.82, 11.04, 10.92], [7.04, 5.18, 13.24], [0.92, 1.31, 0.57], [12.79, 12.58, 11.6], [1.2, 0.21, 10.65], [12.82, 5.8, 11.35], [8.67, 10.38, 2.44], [8.62, 9.54, 7.0], [7.02, 6.7, 1.82], [2.89, 4.01, 7.5], [11.4, 12.54, 8.11], [9.28, 6.41, 8.74], [6.34, 0.07, 12.64], [12.13, 10.35, 5.15], [3.83, 13.84, 13.59], [12.1, 3.04, 5.14], [5.51, 3.27, 0.53]]}}, "density": {"method": "The volume that VASP's r²SCAN+rVV10 gave after the learned potential's quench.", "known_error": "It was about 4% under the measured density in 32 chalcogenide glasses and films.", "g_per_cm3": 5.63}, "thermal_conductivity": {"method": "Calculated by the harmonic theory of Allen and Feldman, in r²SCAN+rVV10 without spin, by our plane-wave PAW DFT code. That relaxed the cell's atoms again at its volume, to 0.003 eV/Å, and found its force constants by perturbation theory, at 300 eV and Γ. They were interpolated to 4×4×4 wavevectors. The long-ranged forces of the Born charges are left out in this cell, where the filled and empty levels at that k-point, which may be a defect's, lie within 0.5 eV, and the levels there are smeared by 0.05 eV. A mode's diffusivity sums its couplings to the others by the heat flux, and we gave that sum's delta function a Gaussian's standard deviation of 0.28 meV, which is four spacings of the lower half of the modes. The modes have Bose–Einstein statistics, and the structure is frozen at every temperature. Anharmonicity, the long free paths of sound waves, any electrons' heat and a film's interfaces are left out.", "known_error": "It usually reads low, and it failed its check on changes. For about 35 chalcogenide glasses and films at room temperature, it gave a median of about 0.75 of the measured value, and 0.6 to 1.15 for eight in ten. Most bulk selenides read about 0.7, as did Ge₂Sb₂Te₅, the best-measured film, while one laboratory's films and two Te-rich glasses mostly read high. It followed the changes among bulk Ge–Ga–Se glasses, but among like tellurides it did worse than assuming none. Other temperatures are unchecked, and many such glasses soften or crystallise below 600 K.", "at_300_k_w_per_m_k": 0.148, "along_x_y_and_z_at_300_k_w_per_m_k": [0.146, 0.159, 0.138], "by_temperature_w_per_m_k": {"100 K": 0.14, "150 K": 0.145, "200 K": 0.147, "250 K": 0.148, "300 K": 0.148, "400 K": 0.149, "500 K": 0.149, "600 K": 0.149}}, "notes_on_the_results": {"remarks": ["2 of the 6 melts showed Bragg peaks at first, and ended amorphous only when cooled again, faster."]}, "run_times": ["r²SCAN+rVV10 relaxation, perturbation theory and Allen–Feldman sums in our DFT code (100 atoms): 2,519 s on 16 vCPUs (AMD EPYC)."]}